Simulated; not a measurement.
{"formula": "C16H13BrO2", "space_group": "P2_1", "property": "electric field gradients and quadrupole couplings", "method": {"name": "r²SCAN+rVV10", "program": "dft", "known_error": "In our tests on 74 crystals, 83 quadrupole couplings of various elements lay typically 10% from the measured ones, and within 25% four times in five, though small ones can be far off."}, "notes": ["The gradients are for atoms at rest. Vzz is the tensor's principal value of largest size. A coupling is the size of eQVzz/h, for the isotope's tabulated quadrupole moment Q (Stone, IAEA, INDC(NDS)-0833, 2021). A site's number counts its element's sites in the structure's order.", "Our tests had no ²H. Where water or a CH₃, NH₃ or NH₄ group turns, a measured coupling is an average, and can be far smaller.", "The remaining notes are on the crystal's structure and ground state.", "In a crystal of molecules, the gap in r²SCAN+rVV10 was typically 35 to 45% narrower than by G₀W₀ in our tests."], "caution": "Some of these results are doubtful; see the notes after them.", "values": {"sites": {"C1": {"Vzz_1e21_V_per_m2": 2.99, "asymmetry": 0.95}, "C2": {"Vzz_1e21_V_per_m2": -3.07, "asymmetry": 0.83}, "C3": {"Vzz_1e21_V_per_m2": 2.87, "asymmetry": 0.14}, "C4": {"Vzz_1e21_V_per_m2": 2.16, "asymmetry": 0.75}, "C5": {"Vzz_1e21_V_per_m2": 2.84, "asymmetry": 0.1}, "C6": {"Vzz_1e21_V_per_m2": 2.95, "asymmetry": 0.15}, "C7": {"Vzz_1e21_V_per_m2": 2.84, "asymmetry": 0.32}, "C8": {"Vzz_1e21_V_per_m2": -4.23, "asymmetry": 0.71}, "C9": {"Vzz_1e21_V_per_m2": 2.83, "asymmetry": 0.16}, "C10": {"Vzz_1e21_V_per_m2": 2.91, "asymmetry": 0.06}, "C11": {"Vzz_1e21_V_per_m2": 1.27, "asymmetry": 0.71}, "C12": {"Vzz_1e21_V_per_m2": 2.54, "asymmetry": 0.48}, "C13": {"Vzz_1e21_V_per_m2": 3.15, "asymmetry": 0.12}, "C14": {"Vzz_1e21_V_per_m2": 2.82, "asymmetry": 0.16}, "C15": {"Vzz_1e21_V_per_m2": 3.1, "asymmetry": 0.12}, "C16": {"Vzz_1e21_V_per_m2": 3.25, "asymmetry": 0.04}, "H1": {"Vzz_1e21_V_per_m2": 2.92, "asymmetry": 0.1, "isotope": "2H", "quadrupole_coupling_size_MHz": 0.202, "highest_NQR_line_MHz": 0.157}, "H2": {"Vzz_1e21_V_per_m2": 2.85, "asymmetry": 0.07, "isotope": "2H", "quadrupole_coupling_size_MHz": 0.197, "highest_NQR_line_MHz": 0.151}, "H3": {"Vzz_1e21_V_per_m2": 2.89, "asymmetry": 0.07, "isotope": "2H", "quadrupole_coupling_size_MHz": 0.2, "highest_NQR_line_MHz": 0.153}, "H4": {"Vzz_1e21_V_per_m2": 2.91, "asymmetry": 0.08, "isotope": "2H", "quadrupole_coupling_size_MHz": 0.201, "highest_NQR_line_MHz": 0.154}, "H5": {"Vzz_1e21_V_per_m2": 2.83, "asymmetry": 0.05, "isotope": "2H", "quadrupole_coupling_size_MHz": 0.195, "highest_NQR_line_MHz": 0.149}, "H6": {"Vzz_1e21_V_per_m2": 2.88, "asymmetry": 0.06, "isotope": "2H", "quadrupole_coupling_size_MHz": 0.199, "highest_NQR_line_MHz": 0.153}, "H7": {"Vzz_1e21_V_per_m2": 2.7, "asymmetry": 0.03, "isotope": "2H", "quadrupole_coupling_size_MHz": 0.186, "highest_NQR_line_MHz": 0.141}, "H8": {"Vzz_1e21_V_per_m2": 2.92, "asymmetry": 0.06, "isotope": "2H", "quadrupole_coupling_size_MHz": 0.202, "highest_NQR_line_MHz": 0.154}, "H9": {"Vzz_1e21_V_per_m2": 2.88, "asymmetry": 0.07, "isotope": "2H", "quadrupole_coupling_size_MHz": 0.199, "highest_NQR_line_MHz": 0.153}, "H10": {"Vzz_1e21_V_per_m2": 2.73, "asymmetry": 0.04, "isotope": "2H", "quadrupole_coupling_size_MHz": 0.189, "highest_NQR_line_MHz": 0.143}, "H11": {"Vzz_1e21_V_per_m2": 2.91, "asymmetry": 0.07, "isotope": "2H", "quadrupole_coupling_size_MHz": 0.201, "highest_NQR_line_MHz": 0.154}, "H12": {"Vzz_1e21_V_per_m2": 2.88, "asymmetry": 0.05, "isotope": "2H", "quadrupole_coupling_size_MHz": 0.199, "highest_NQR_line_MHz": 0.152}, "H13": {"Vzz_1e21_V_per_m2": 2.85, "asymmetry": 0.05, "isotope": "2H", "quadrupole_coupling_size_MHz": 0.197, "highest_NQR_line_MHz": 0.15}, "O1": {"Vzz_1e21_V_per_m2": 16.2, "asymmetry": 0.6, "isotope": "17O", "quadrupole_coupling_size_MHz": 10.0, "highest_NQR_line_MHz": 2.83}, "O2": {"Vzz_1e21_V_per_m2": -15.1, "asymmetry": 0.09, "isotope": "17O", "quadrupole_coupling_size_MHz": 9.34, "highest_NQR_line_MHz": 2.8}, "Br": {"Vzz_1e21_V_per_m2": 76.5, "asymmetry": 0.17, "Vzz_axis": "towards a neighbouring C", "isotope": "79Br", "quadrupole_coupling_size_MHz": 571, "highest_NQR_line_MHz": 287}}}, "structure": {"cell": {"a": 9.611, "b": 5.378, "c": 12.982, "beta": 109}, "sites": [["C", "2a", 0.0235, 0.0201, 0.2589], ["C", "2a", 0.1042, 0.8403, 0.2349], ["C", "2a", 0.1246, 0.0264, 0.0638], ["C", "2a", 0.1567, 0.8356, 0.1413], ["C", "2a", 0.1778, 0.0195, 0.977], ["C", "2a", 0.2434, 0.6378, 0.1272], ["C", "2a", 0.2656, 0.8226, 0.9622], ["C", "2a", 0.2734, 0.6397, 0.3833], ["C", "2a", 0.2862, 1.0054, 0.7896], ["C", "2a", 0.2965, 0.6322, 0.0401], ["C", "2a", 0.2976, 0.4087, 0.4494], ["C", "2a", 0.3221, 0.8175, 0.8689], ["C", "2a", 0.3383, 0, 0.7018], ["C", "2a", 0.4129, 0.6239, 0.8557], ["C", "2a", 0.4277, 0.8065, 0.69], ["C", "2a", 0.465, 0.6183, 0.7678], ["H", "2a", 0.0137, 0.684, 0.7902], ["H", "2a", 0.0573, 0.1832, 0.0705], ["H", "2a", 0.1504, 0.1733, 0.9202], ["H", "2a", 0.216, 0.1589, 0.7949], ["H", "2a", 0.2117, 0.3937, 0.4871], ["H", "2a", 0.2706, 0.4852, 0.1847], ["H", "2a", 0.2864, 0.2456, 0.3972], ["H", "2a", 0.308, 0.1482, 0.6421], ["H", "2a", 0.364, 0.4748, 0.0345], ["H", "2a", 0.4057, 0.4109, 0.511], ["H", "2a", 0.444, 0.4736, 0.9143], ["H", "2a", 0.4665, 0.8014, 0.6205], ["H", "2a", 0.4659, -0.0344, 0.2405], ["O", "2a", 0.1398, 0.6323, 0.3019], ["O", "2a", 0.3549, 0.8154, 0.3951], ["Br", "2a", 0.0299, 0.5115, 0.6147]], "relaxed_in": "r²SCAN+rVV10", "starting_structure": "a measured one from the Crystallography Open Database"}, "ground_state": {"method": "r²SCAN+rVV10", "program": "dft", "energy_above_hull_meV_per_atom": 206, "magnetic_order": "none"}, "notes_on_the_results": {"notes": ["By Löwdin's projections, Br's p orbital along the axis of Vzz holds 1.18 electrons, and the two across it 1.93 each on average. These counts move charge from anions to cations, so they compare only between sites with like neighbours, and to about 0.03 electron. In our tests such counts followed large changes of a gradient, but not always those of about 10%.", "Where the asymmetry is near 1, Vzz's sign and axis say little.", "The remaining notes are on the crystal's structure and ground state.", "Its volume ends 8% smaller than in the measured structure from which it began. The calculation leaves out thermal and zero-point expansion."]}, "run_times": {"this_property": ["r²SCAN+rVV10 single point with electric field gradients (64 atoms, 60 k-points): 18 s on 16 vCPUs (AMD EPYC).", "r²SCAN+rVV10 single point (64 atoms, 60 k-points): 59 s on 16 vCPUs (Intel Xeon).", "Together these used 21 vCPU-minutes."]}}